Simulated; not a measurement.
{"title": "Si₂H₆(g) + H* → SiH₃* + SiH₄(g), at a surface Si atom on H-covered Si(001)-2×1, strained by −1.5% in its plane", "sort": "exchange with a surface group", "process": "epitaxy on Si from the vapour, or its doping, pretreatment or contamination", "equation": "Si₂H₆(g) + H* → SiH₃* + SiH₄(g)", "surface": "H-covered Si(001)-2×1, strained by −1.5% in its plane: rows of dimers, eight to a cell. Each dangling bond bears H. The site is a surface Si atom. In the equation, * marks a group on the surface.", "molecules": ["disilane"], "series": [{"series": "exchange with a surface group, as the strain changes (reaction: Si₂H₆(g) + H* → SiH₃* + SiH₄(g); crystal: Si; face: (001)-2×1; cover of the other sites: H; at a surface Si atom)", "what_changes": "the strain", "here": "strained by −1.5% in its plane"}, {"series": "exchange with a surface group, as the reaction changes (crystal: Si; face: (001)-2×1; cover of the other sites: H; strain: strained by −1.5% in its plane; at a surface Si atom)", "what_changes": "the reaction", "here": "Si₂H₆(g) + H* → SiH₃* + SiH₄(g)"}], "method": {"slab": "The slab has 7 atomic layers, and was built, before its strain, at the bulk's r²SCAN+rVV10 lattice constants. Its lowest two layers are held, as is the underside's ending of H. The top's reconstruction and cover were chosen, and weren't tested against others. For this record DFT relaxed all but the 64 held atoms of the slab's 160 (Si₁₁₂H₄₈), in a periodic cell of 15.14 by 15.14 Å at 90° (2.29 nm²) that is 27.5 Å high.", "dft": "Plane-wave PAW DFT in our DFT code, with a cutoff of 510 eV (around which the plane waves fade out), the single k-point (0.25, 0.25), Gaussian smearing of 0.02 eV and a dipole correction. Each gas is one molecule in a box, at the same cutoff. Structures were converged on r²SCAN+rVV10's own forces, to 0.03 eV/Å unless a doubt says otherwise, by our optimiser, in which a learned potential only chooses the next point. Each energy is then a single point with a search for lower electronic states, magnetic ones included. The values in HSE06-D3(BJ), rev-vdW-DF2, RPBE and ωB97M-V are such single points on r²SCAN+rVV10's structures, and not those methods' own minima or saddles. RPBE has no dispersion term, so can put a state that dispersion binds, as it does a large adsorbed molecule, far too high.", "search": "Paths were searched with the potential PET-MAD (PET-MAD-S 1.6, learned from r²SCAN without spin), with D3(BJ) added. From 2 choices of reacting atoms it relaxed 112 poses with the bonds half made, tried to climb from 16 of them to saddles, and drove the bonds from 10 other starts, and found 14 paths, repeats included. The choices were of these sorts: the two bonds swap partners; the molecule's Si atom gives one of its own H atoms to the leaving group, and takes the surface's. 3 of the lowest paths were then tried in DFT. The record gives one that runs downhill from the gas if there is one, and otherwise the lowest, preferring those without side reactions. Each saddle has a negative curvature in DFT, and was followed down on both sides. A lower path, or another reaction altogether, may exist. Any barrier between the gas and the path's start wasn't searched for in DFT.", "clusters": "A value “on a cluster” is the slab's in ωB97M-V, plus the named method's less ωB97M-V's on H16Si6, which is cut from each structure around the reacting atoms, with H on its 8 cut bonds. A gas is its own cluster. Those runs are our DFT code's, all-electron and scalar-relativistic, with the functionals in x2c-TZVPPall with added diffuse functions, and with no counterpoise correction. CCSD(T) is on restricted Hartree–Fock orbitals, with a frozen core and frozen natural orbitals, in x2c-TZVPPall, and MP2 adds the step to x2c-QZVPPall with diffuse functions, without extrapolating. Whatever the cluster leaves out, such as most of a molecule's binding by dispersion, stays the hybrid's. As a test of the cut, the change from r²SCAN+rVV10 to ωB97M-V in the barrier differs by 0.07 eV between cluster and slab, or 4% of that value.", "zero_point_terms": "They are harmonic, from the vibrations of 14 atoms at and around the reacting bonds, with all the others held. Each is for r²SCAN+rVV10's own states, and needn't suit a method whose value is between others.", "warnings": "The optimiser's points go through the program's interface for dynamics, which can warn of a trajectory's energy whenever the search jumps to an unrelated structure. A real change of electronic state at a given structure shows against its single point, and is then listed as a doubt."}, "known_errors": ["This sort of step hasn't been checked against measurements. Where 17 of our saddles' energies from the gas were set against experiments, mostly for small molecules on silicon and metals, r²SCAN+rVV10 was off by 0.38 eV on average (70% of their mean size), and too low in 16. On the same structures the error was 0.30 eV (55%) in rev-vdW-DF2, 0.28 eV (51%) in RPBE.", "In 94 random steps of this kind, a second search with two to four times the tries found a path more than 0.1 eV lower, or one with no barrier, in 6, where barriers averaged 1.0 eV. Six slower ones hadn't ended, and neither search can find a mechanism that wasn't among its routes.", "On our structures, mostly of non-metals, VASP's single points repeated 133 of r²SCAN+rVV10's barriers to 0.008 eV on average (1% of their mean size), and 159 reaction energies to 0.012 eV (1%). A finer k-mesh moved such values by under 0.01 eV on average (under 1%), and by 0.17 eV at most.", "Energies are electronic ones, extrapolated to no smearing, with no zero-point, thermal or entropy terms and no spin–orbit coupling. They hold for this slab and coverage, and the slab's size wasn't varied for this case."], "reacting_bonds": {"site_and_mechanism": "the molecule's Si atom gives one of its own H atoms to the leaving group, and takes the surface's", "bonds_to_form": ["Si161–Si11", "Si161–H159", "H166–Si162"], "bonds_to_break": ["Si161–Si162", "Si161–H166", "Si11–H159"]}, "outcome": "One saddle was found on the path.", "values": [{"quantity": "barrier", "definition": "The energy of the saddle less that of the adsorbed complex. The path itself starts 0.07 eV above the latter, and no barrier between those two was calculated.", "eV": {"r²SCAN+rVV10": 1.85, "CCSD(T) on a cluster": 2.02, "HSE06-D3(BJ)": 1.86, "rev-vdW-DF2": 1.74, "RPBE": 1.53, "ωB97M-V": 1.9}, "agreement": "The slab's 4 methods with dispersion span 0.16 eV, or 9% of r²SCAN+rVV10's value.", "zero_point_term_to_add_eV": {"r²SCAN+rVV10": -0.05}}, {"quantity": "saddle's energy from the gas", "definition": "The energy of the saddle less that of the reactants apart. It's negative where the saddle lies below the gas's level.", "eV": {"r²SCAN+rVV10": 1.53, "CCSD(T) on a cluster": 1.56, "HSE06-D3(BJ)": 1.35, "rev-vdW-DF2": 1.41, "RPBE": 1.94, "ωB97M-V": 1.43}, "agreement": "The slab's 4 methods with dispersion agree on the sign, and span 0.18 eV, or 12% of r²SCAN+rVV10's value. RPBE, without dispersion, has the same sign as r²SCAN+rVV10.", "zero_point_term_to_add_eV": {"r²SCAN+rVV10": -0.01}}, {"quantity": "reverse barrier", "definition": "The energy of the saddle less that of the path's end.", "eV": {"r²SCAN+rVV10": 1.96, "CCSD(T) on a cluster": 2.09, "HSE06-D3(BJ)": 1.95, "rev-vdW-DF2": 1.87, "RPBE": 1.85, "ωB97M-V": 1.96}, "agreement": "The slab's 4 methods with dispersion span 0.09 eV, or 5% of r²SCAN+rVV10's value.", "zero_point_term_to_add_eV": {"r²SCAN+rVV10": -0.03}}, {"quantity": "largest rise", "definition": "Each method's own largest rise from one state to a later one, between the reactants and the products, among the states that it calculated. In r²SCAN+rVV10 it's from the adsorbed complex to the saddle.", "eV": {"r²SCAN+rVV10": 1.85, "CCSD(T) on a cluster": 2.02, "HSE06-D3(BJ)": 1.86, "rev-vdW-DF2": 1.74, "RPBE": 1.94, "ωB97M-V": 1.9}, "agreement": "The slab's 4 methods with dispersion span 0.16 eV, or 9% of r²SCAN+rVV10's value.", "zero_point_term_to_add_eV": {"r²SCAN+rVV10": -0.05}}, {"quantity": "adsorption energy", "definition": "The energy of the adsorbed complex less that of the reactants apart. It's negative where the gas binds, before it reacts. Only places near the reacting sites were searched.", "eV": {"r²SCAN+rVV10": -0.32, "CCSD(T) on a cluster": -0.47, "HSE06-D3(BJ)": -0.51, "rev-vdW-DF2": -0.33, "RPBE": 0.41, "ωB97M-V": -0.47}, "agreement": "The slab's 4 methods with dispersion agree on the sign, and span 0.19 eV, or 59% of r²SCAN+rVV10's value. RPBE, without dispersion, has the opposite sign to r²SCAN+rVV10.", "zero_point_term_to_add_eV": {"r²SCAN+rVV10": 0.04}}, {"quantity": "reaction energy", "definition": "The energy of the products apart less that of the reactants apart. It's negative where the step releases energy. The surface after was relaxed from this path's end, and may not be in its lowest form.", "eV": {"r²SCAN+rVV10": -0.29, "CCSD(T) on a cluster": -0.34, "HSE06-D3(BJ)": -0.39, "rev-vdW-DF2": -0.32, "RPBE": -0.09, "ωB97M-V": -0.33}, "agreement": "The slab's 4 methods with dispersion agree on the sign, and span 0.10 eV, or 34% of r²SCAN+rVV10's value. RPBE, without dispersion, has the same sign as r²SCAN+rVV10.", "zero_point_term_to_add_eV": {"r²SCAN+rVV10": -0.01}}, {"quantity": "reaction energy before anything leaves", "definition": "The energy of the path's end less that of the reactants apart.", "eV": {"r²SCAN+rVV10": -0.43, "CCSD(T) on a cluster": -0.53, "HSE06-D3(BJ)": -0.6, "rev-vdW-DF2": -0.46, "RPBE": 0.08, "ωB97M-V": -0.53}, "agreement": "The slab's 4 methods with dispersion agree on the sign, and span 0.17 eV, or 40% of r²SCAN+rVV10's value. RPBE, without dispersion, has the opposite sign to r²SCAN+rVV10.", "zero_point_term_to_add_eV": {"r²SCAN+rVV10": 0.03}}, {"quantity": "desorption energy of what leaves", "definition": "The energy of the products apart less that of the path's end. It includes the surface's relaxation afterwards, and no barrier to it was searched for.", "eV": {"r²SCAN+rVV10": 0.15, "CCSD(T) on a cluster": 0.19, "HSE06-D3(BJ)": 0.21, "rev-vdW-DF2": 0.14, "RPBE": -0.18, "ωB97M-V": 0.21}, "agreement": "The slab's 4 methods with dispersion agree on the sign, and span 0.07 eV, or 47% of r²SCAN+rVV10's value. RPBE, without dispersion, has the opposite sign to r²SCAN+rVV10.", "zero_point_term_to_add_eV": {"r²SCAN+rVV10": -0.03}}], "rate_constants": {"about": "log₁₀ of rates in s⁻¹ over one saddle at one site, by harmonic transition-state theory. Each takes its method's energies, and r²SCAN+rVV10's quantum vibrations of the atoms that the zero-point terms cover, with those under 50 cm⁻¹ raised to that. The spread is that of the methods with dispersion. It isn't the whole error, since tunnelling, other paths, anharmonic motion and the other atoms' entropy are left out. None is given where a barrier is too low for the theory, or from a molecule that the method binds by under 3kT. They haven't been checked against measurements, and aren't rates of growth or etching.", "tables": [{"of": "From the gas over the saddle. It's for a free site and an ideal gas at 1 Torr, and holds while adsorbed molecules mostly desorb again. None is given where they would mostly fill the site.", "rates": [{"celsius": 400, "log10_per_second": {"r²SCAN+rVV10": -9.4, "CCSD(T) on a cluster": -9.6, "HSE06-D3(BJ)": -8.1, "rev-vdW-DF2": -8.5, "RPBE": -12.5, "ωB97M-V": -8.7}, "spread_in_decades": 1.5}, {"celsius": 600, "log10_per_second": {"r²SCAN+rVV10": -6.7, "CCSD(T) on a cluster": -6.8, "HSE06-D3(BJ)": -5.6, "rev-vdW-DF2": -5.9, "RPBE": -9.0, "ωB97M-V": -6.0}, "spread_in_decades": 1.2}, {"celsius": 800, "log10_per_second": {"r²SCAN+rVV10": -4.9, "CCSD(T) on a cluster": -5.0, "HSE06-D3(BJ)": -4.0, "rev-vdW-DF2": -4.3, "RPBE": -6.8, "ωB97M-V": -4.4}, "spread_in_decades": 1.0}, {"celsius": 1000, "log10_per_second": {"r²SCAN+rVV10": -3.6, "CCSD(T) on a cluster": -3.7, "HSE06-D3(BJ)": -2.9, "rev-vdW-DF2": -3.1, "RPBE": -5.2, "ωB97M-V": -3.2}, "spread_in_decades": 0.8}]}, {"of": "From the adsorbed complex over the saddle. The molecule can desorb instead, so this doesn't rank gases by how readily they react.", "rates": [{"celsius": 400, "log10_per_second": {"r²SCAN+rVV10": -0.9, "CCSD(T) on a cluster": -2.2, "HSE06-D3(BJ)": -1.0, "rev-vdW-DF2": -0.1, "RPBE": null, "ωB97M-V": -1.3}, "spread_in_decades": 2.1}, {"celsius": 600, "log10_per_second": {"r²SCAN+rVV10": 2.2, "CCSD(T) on a cluster": 1.2, "HSE06-D3(BJ)": 2.2, "rev-vdW-DF2": 2.8, "RPBE": null, "ωB97M-V": 1.9}, "spread_in_decades": 1.6}, {"celsius": 800, "log10_per_second": {"r²SCAN+rVV10": 4.2, "CCSD(T) on a cluster": 3.4, "HSE06-D3(BJ)": 4.1, "rev-vdW-DF2": 4.7, "RPBE": null, "ωB97M-V": 4.0}, "spread_in_decades": 1.3}, {"celsius": 1000, "log10_per_second": {"r²SCAN+rVV10": null, "CCSD(T) on a cluster": 4.8, "HSE06-D3(BJ)": 5.5, "rev-vdW-DF2": null, "RPBE": null, "ωB97M-V": 5.3}}]}, {"of": "Backwards from the path's end over the saddle. The molecule can desorb instead, so this doesn't rank gases by how readily they react.", "rates": [{"celsius": 400, "log10_per_second": {"r²SCAN+rVV10": null, "CCSD(T) on a cluster": null, "HSE06-D3(BJ)": -3.0, "rev-vdW-DF2": null, "RPBE": null, "ωB97M-V": null}}]}]}, "notes": ["HSE06-D3(BJ)'s values are less sure, since the program warned of the saddle (dispersion reference change)."], "states": {"about": "All of these are r²SCAN+rVV10's, unless a key names another method. An atom's number is its place in the cell, and a bonded neighbour is any atom within about 1.3 times the sum of the covalent radii, which at a saddle can be a mere contact. Energies count from the surface before the step, with any arriving gas far away. An imaginary wavenumber is from DFT's curvature along a direction that the optimiser's model gave, so its size is a lower limit. Stiff vibrations are the harmonic ones above 1300 cm⁻¹, of the atoms around the reacting bonds alone. Bader's charges are left out where their basins were doubtful, and on a slab with covalent bonds between like atoms, where their signs can mislead. Löwdin's are on another scale, and are too positive by the electrons that their orbitals miss, as their mean shows. A slab's gap and edges are those of the whole thin slab at its k-points, surface states and underside included, so they aren't the material's own. Those points omit Γ, so they can overstate even the slab's gap, and serve only to compare states. Where a molecule has no bound empty level, its LUMO is a state of its box. The dipole is the whole cell's, and is positive where its positive end is on top.", "in_order": [{"state": "the surface before the step", "is": "a minimum", "lengths_Å": {"Si11–H159": 1.49}, "stiff_vibrations_per_cm": [2156, 2163], "bonded_neighbours_Å": {"Si11": "H159 1.49, Si23 2.34, Si27 2.34, Si12 2.40", "H159": "Si11 1.49"}, "loewdin_charges_e": {"Si11": 0.15, "H159": -0.04, "mean of all atoms": 0.04}, "gap_eV": {"r²SCAN+rVV10": 1.93, "HSE06-D3(BJ)": 2.41}, "band_edges_from_the_vacuum_eV": {"r²SCAN+rVV10": {"highest_filled": -5.28, "lowest_empty": -3.35}, "HSE06-D3(BJ)": {"highest_filled": -5.54, "lowest_empty": -3.13}}, "dipole_e_Å": 0.24}, {"state": "the arriving gas", "is": "a molecule of Si₂H₆", "lengths_Å": {"H166–Si162": 3.17, "Si161–Si162": 2.34, "Si161–H166": 1.48}, "stiff_vibrations_per_cm": [2209, 2214, 2215, 2216, 2224, 2225], "bonded_neighbours_Å": {"Si161": "H166 1.48, H167 1.48, H168 1.48, Si162 2.34", "Si162": "H165 1.48, H164 1.48, H163 1.48, Si161 2.34", "H166": "Si161 1.48"}, "loewdin_charges_e": {"Si161": 0.4, "Si162": 0.4, "H166": -0.07, "mean of all atoms": 0.05}, "homo_lumo_gap_eV": {"r²SCAN+rVV10": 7.19, "HSE06-D3(BJ)": 7.45}}, {"state": "the adsorbed complex", "is": "a minimum off the path, the lowest that was found with the gas whole, which may lie at another site", "energy_eV": -0.32, "lengths_Å": {"H166–Si162": 3.19, "Si161–Si162": 2.35, "Si161–H166": 1.49, "Si161–H157": 2.79, "Si162–H156": 2.79}, "stiff_vibrations_per_cm": [2158, 2166, 2187, 2197, 2202, 2207, 2209, 2214], "bonded_neighbours_Å": {"H156": "Si14 1.49", "H157": "Si15 1.49", "Si161": "H167 1.49, H166 1.49, H168 1.49, Si162 2.35", "Si162": "H164 1.49, H165 1.49, H163 1.49, Si161 2.35", "H166": "Si161 1.49"}, "loewdin_charges_e": {"H156": -0.07, "H157": -0.07, "Si161": 0.37, "Si162": 0.37, "H166": -0.06, "mean of all atoms": 0.04}, "gap_eV": {"r²SCAN+rVV10": 1.93, "HSE06-D3(BJ)": 2.41}, "dipole_e_Å": 0.21}, {"state": "the path's start", "is": "a minimum", "energy_eV": -0.25, "lengths_Å": {"Si161–Si11": 4.77, "Si161–H159": 3.91, "H166–Si162": 3.16, "Si161–Si162": 2.34, "Si161–H166": 1.49, "Si11–H159": 1.49}}, {"state": "the saddle", "is": "a saddle", "energy_eV": 1.53, "lengths_Å": {"Si161–Si11": 3.08, "Si161–H159": 2.25, "H166–Si162": 1.57, "Si161–Si162": 2.59, "Si161–H166": 1.81, "Si11–H159": 1.51}, "angles_deg": {"Si162–Si161–Si11": 150, "H166–Si161–Si11": 173, "H159–Si11–Si161": 44, "Si162–Si161–H159": 177, "H166–Si161–H159": 146, "Si11–H159–Si161": 108, "Si161–Si162–H166": 43, "Si161–H166–Si162": 100}, "imaginary_wavenumber_per_cm": 56, "stiff_vibrations_per_cm": [1723, 2054, 2102, 2119, 2167, 2167, 2240, 2265], "bonded_neighbours_Å": {"Si11": "H159 1.51, Si23 2.34, Si27 2.35, Si12 2.40", "H159": "Si11 1.51", "Si161": "H168 1.50, H167 1.50, H166 1.81, Si162 2.59", "Si162": "H165 1.48, H164 1.48, H163 1.49, H166 1.57, Si161 2.59", "H166": "Si162 1.57, Si161 1.81"}, "loewdin_charges_e": {"Si11": 0.16, "H159": -0.04, "Si161": 0.1, "Si162": 0.6, "H166": 0.0, "mean of all atoms": 0.04}, "gap_eV": {"r²SCAN+rVV10": 1.91, "HSE06-D3(BJ)": 2.39}, "dipole_e_Å": 0.32}, {"state": "the path's end", "is": "a minimum", "energy_eV": -0.43, "lengths_Å": {"Si161–Si11": 2.34, "Si161–H159": 1.49, "H166–Si162": 1.48, "Si161–Si162": 4.02, "Si161–H166": 3.68, "Si11–H159": 3.14}, "stiff_vibrations_per_cm": [2159, 2193, 2203, 2212, 2215, 2235, 2241, 2244], "bonded_neighbours_Å": {"Si11": "Si27 2.34, Si23 2.34, Si161 2.34, Si12 2.41", "H159": "Si161 1.49", "Si161": "H168 1.49, H167 1.49, H159 1.49, Si11 2.34", "Si162": "H166 1.48, H164 1.48, H163 1.48, H165 1.49", "H166": "Si162 1.48"}, "loewdin_charges_e": {"Si11": 0.0, "H159": -0.07, "Si161": 0.4, "Si162": 0.55, "H166": -0.07, "mean of all atoms": 0.04}, "gap_eV": {"r²SCAN+rVV10": 1.93, "HSE06-D3(BJ)": 2.4}, "dipole_e_Å": 0.26}, {"state": "the surface after the step", "is": "a minimum", "lengths_Å": {"Si161–Si11": 2.34, "Si161–H159": 1.49, "Si11–H159": 3.18}, "stiff_vibrations_per_cm": [2155, 2199, 2209, 2211], "bonded_neighbours_Å": {"Si11": "Si161 2.34, Si27 2.34, Si23 2.34, Si12 2.40", "H159": "Si161 1.49", "Si161": "H168 1.49, H159 1.49, H167 1.49, Si11 2.34"}, "loewdin_charges_e": {"Si11": 0.0, "H159": -0.07, "Si161": 0.41, "mean of all atoms": 0.04}, "gap_eV": {"r²SCAN+rVV10": 1.93, "HSE06-D3(BJ)": 2.41}, "band_edges_from_the_vacuum_eV": {"r²SCAN+rVV10": {"highest_filled": -5.29, "lowest_empty": -3.36}, "HSE06-D3(BJ)": {"highest_filled": -5.55, "lowest_empty": -3.14}}, "dipole_e_Å": 0.23}, {"state": "the leaving gas", "is": "a molecule of SiH₄", "lengths_Å": {"H166–Si162": 1.48}, "stiff_vibrations_per_cm": [2238, 2242, 2243, 2244], "bonded_neighbours_Å": {"Si162": "H165 1.48, H163 1.48, H164 1.48, H166 1.48", "H166": "Si162 1.48"}, "loewdin_charges_e": {"Si162": 0.56, "H166": -0.08, "mean of all atoms": 0.05}, "homo_lumo_gap_eV": {"r²SCAN+rVV10": 8.81, "HSE06-D3(BJ)": 9.02}}]}, "structures": {"about": "Positions in Å of the reacting groups and the atoms that hold them, with the vacuum along +z. The slab is periodic in its plane, so two bonded atoms may be printed a cell apart. The minima and saddles are r²SCAN+rVV10's.", "the path's start": "Si11 8.26 7.57 15.10; Si12 10.67 7.57 15.10; Si23 7.67 5.68 13.85; Si27 7.67 9.46 13.85; H159 7.70 7.58 16.48; Si161 9.05 4.85 18.93; Si162 9.77 2.63 18.90; H163 9.15 1.89 20.04; H164 9.39 1.94 17.64; H165 11.25 2.55 19.05; H166 9.62 5.54 20.12; H167 9.49 5.59 17.72; H168 7.57 4.93 19.02", "the saddle": "Si11 8.29 7.58 15.08; Si12 10.68 7.59 15.10; Si23 7.66 5.67 13.88; Si27 7.67 9.47 13.84; H159 7.67 7.70 16.46; Si161 8.67 6.20 17.81; Si162 9.85 4.41 19.26; H163 9.84 3.96 20.69; H164 9.38 3.29 18.43; H165 11.21 4.91 18.95; H166 8.80 5.56 19.49; H167 8.97 7.48 18.55; H168 7.22 6.02 18.15", "the path's end": "Si11 8.24 7.58 15.11; Si12 10.65 7.58 15.10; Si23 7.67 5.68 13.86; Si27 7.68 9.46 13.83; H159 6.08 8.74 17.08; Si161 7.18 7.74 17.19; Si162 9.45 4.95 18.99; H163 10.48 5.54 19.88; H164 9.72 3.51 18.78; H165 9.48 5.65 17.68; H166 8.11 5.12 19.60; H167 8.11 8.19 18.25; H168 6.58 6.43 17.59"}, "run_times": ["relaxations with the learned potential PET-MAD and D3(BJ) (160 atoms): 22 s on 8 vCPUs (AMD EPYC).", "search for the step's paths with the learned potential PET-MAD and D3(BJ) (168 atoms): 3,429 s on 16 vCPUs (AMD EPYC).", "r²SCAN+rVV10 relaxation in our DFT code, with the learned potential PET-MAD choosing the steps, 5 runs (160 to 168 atoms): 60 to 176 s each on 16 vCPUs (AMD EPYC, Intel Xeon, Intel Xeon 6975P-C, Intel Xeon Platinum 8488C).", "r²SCAN+rVV10 single point in our DFT code, with a search for lower electronic states, 8 runs (160 to 168 atoms): 94 to 236 s each on 16 vCPUs (AMD EPYC, AMD EPYC 9755, Intel Xeon 6975P-C).", "r²SCAN+rVV10 relaxation of a molecule in our DFT code, with the learned potential PET-MAD choosing the steps, 2 runs (5 to 8 atoms): 16 to 62 s each on 8 vCPUs (AMD EPYC, Intel Xeon).", "r²SCAN+rVV10 single point of a molecule in our DFT code, with a search for lower electronic states, 2 runs (5 to 8 atoms): 25 to 57 s each on 8 vCPUs (AMD EPYC, Intel Xeon).", "r²SCAN+rVV10 search for saddles and their ends in our DFT code, with the learned potential PET-MAD choosing the steps (168 atoms): 4,810 s on 16 vCPUs (Intel Xeon).", "rev-vdW-DF2 single point of a molecule in our DFT code, with a search for lower electronic states, 2 runs (5 to 8 atoms): 11 to 16 s each on 8 vCPUs (AMD EPYC, Intel Xeon).", "RPBE single point of a molecule in our DFT code, with a search for lower electronic states, 2 runs (5 to 8 atoms): 6 to 9 s each on 8 vCPUs (AMD EPYC, Intel Xeon).", "HSE06-D3(BJ) single point of a molecule in our DFT code, with a search for lower electronic states, 2 runs (5 to 8 atoms): 13 to 16 s each on 8 vCPUs (AMD EPYC, Intel Xeon).", "ωB97M-V single point of a molecule in our DFT code, with a search for lower electronic states, 2 runs (5 to 8 atoms): 54 to 75 s each on 8 vCPUs (AMD EPYC, Intel Xeon).", "rev-vdW-DF2 single point in our DFT code, with a search for lower electronic states (160 atoms): 51 s on 16 vCPUs (AMD EPYC).", "RPBE single point in our DFT code, with a search for lower electronic states (160 atoms): 61 s on 16 vCPUs (AMD EPYC).", "HSE06-D3(BJ) single point in our DFT code, with a search for lower electronic states (160 atoms): 19 s on one H200.", "ωB97M-V single point in our DFT code, with a search for lower electronic states (160 atoms): 76 s on one H200.", "rev-vdW-DF2 single points on 4 structures in our DFT code, with a search for lower electronic states (168 atoms): 915 s on 16 vCPUs (Intel Xeon).", "RPBE single points on 4 structures in our DFT code, with a search for lower electronic states (168 atoms): 736 s on 16 vCPUs (AMD EPYC 9755).", "HSE06-D3(BJ) single points on 4 structures in our DFT code, with a search for lower electronic states (168 atoms): 2,415 s on 16 vCPUs (AMD EPYC).", "a run of our DFT code that needed more memory (163 atoms): 4,025 s on 16 vCPUs (Intel Xeon).", "ωB97M-V single points on 4 structures in our DFT code, with a search for lower electronic states (168 atoms): 5,796 s on 32 vCPUs (AMD EPYC).", "r²SCAN+rVV10 force constants by finite differences in our DFT code, 5 runs (160 to 168 atoms): 310 to 2,491 s each on 16 vCPUs (AMD EPYC, AMD EPYC 9755, Intel Xeon, Intel Xeon 6975P-C).", "r²SCAN+rVV10 force constants by finite differences in our DFT code, 2 runs (5 to 8 atoms): 80 to 92 s each on 8 vCPUs (AMD EPYC, Intel Xeon).", "single points of a molecule or a capped cluster in HSE06-D3(BJ), ωB97M-V, r²SCAN+rVV10, in a triple-zeta basis, in our DFT code, 7 runs (5 to 22 atoms): 5 to 56 s each on 8 vCPUs (AMD EPYC, Intel Xeon).", "CCSD(T) of a molecule or a capped cluster in a triple-zeta basis, with MP2 in a quadruple-zeta one, in our DFT code, 4 runs (5 to 17 atoms): 6 to 168 s each on 8 vCPUs (AMD EPYC, Intel Xeon).", "CCSD(T) of a molecule or a capped cluster in a triple-zeta basis, with MP2 in a quadruple-zeta one, in our DFT code, 3 runs (22 atoms): 105 to 213 s each on 16 vCPUs (AMD EPYC, Intel Xeon)."]}